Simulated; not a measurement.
{"formula": "SrMnAl4", "space_group": "Pmma", "property": "plasma frequency and Fermi velocity", "method": {"name": "r²SCAN", "program": "The DFT code and BoltzTraP2 26.3.1", "known_error": "In our tests on 28 metals, its plasma frequencies missed the measured ones by 13% in the median and were mostly too high, most of all in the magnets Fe and FeSn, at 1.7 and 2.6 times the measured."}, "notes": ["BoltzTraP2 interpolated the bands from 1020 irreducible k-points. The sums over the Fermi surface are at 300 K, without spin–orbit coupling. The plasma frequency is Drude's, unscreened. All electrons are taken to have one mean free path λ, which isn't calculated. Correlations that make electrons heavier are left out.", "These are the figures of the magnetic order that is given, and can change much with that order.", "The remaining notes are on the crystal's structure and ground state.", "r²SCAN can give a metal moments that are too large, or that the real one lacks, and can choose the wrong order."], "values": {"plasma_frequency_eV": 3.09, "rms_fermi_velocity_1e5_m_per_s": 4.46, "resistivity_times_mean_free_path_1e-16_ohm_m2": 26.2, "lowest_plasma_frequency_eV": 2.86, "highest_plasma_frequency_eV": 3.23, "resistivity_times_mean_free_path_along_best_axis_1e-16_ohm_m2": 24.1, "resistivity_times_mean_free_path_along_worst_axis_1e-16_ohm_m2": 28.9, "spin_polarisation_of_current_percent": 13}, "structure": {"cell": {"a": 7.954, "b": 4.051, "c": 7.363}, "sites": [["Sr", "2e", 0.25, 0, 0.3924], ["Mn", "2e", 0.25, 0, 0.8142], ["Al", "2a", 0, 0, 0], ["Al", "2f", 0.25, 0.5, 0.0461], ["Al", "4j", 0.0628, 0.5, 0.7262]], "relaxed_in": "r²SCAN", "starting_structure": "a calculated one from the Alexandria database"}, "ground_state": {"method": "r²SCAN", "program": "dft", "energy_above_hull_meV_per_atom": 75, "magnetic_order": "ferromagnetic"}, "notes_on_the_results": {"notes": ["The plasma frequency is 3.23 eV along b, 3.16 along a and 2.86 along c, with a root mean square of 3.09.", "The resistivity times λ is 24.1 × 10⁻¹⁶ Ω m² along a, 26.1 along b and 28.9 along c, with a harmonic mean of 26.2.", "The mean plasma frequency is 2.32 eV for the majority spin and 2.04 eV for the minority spin, which add in squares. In these sums the two spins have 0.07 and 0.29 states per eV and atom, with root-mean-square velocities of 7.69 and 3.27 × 10⁵ m/s. With one relaxation time, the current's spin polarisation is 13%, in favour of the majority spin."]}, "run_times": {"this_property": ["r²SCAN single point with band energies, 8 runs (12 atoms, 400 k-points, spin-polarised): from 17 s (bands at 69 k-points) to 32 s (bands at 320 k-points) on 16 vCPUs (AMD EPYC), summing to 3.6 min.", "BoltzTraP2, band interpolation and Boltzmann transport, 4 runs (12 atoms): from 7 s (12 bands, 164 irreducible k-points) to 11 s (14 bands, 1,020 irreducible k-points) on 4 vCPUs (AMD EPYC), summing to 36 s.", "Together these used 60 vCPU-minutes."]}}